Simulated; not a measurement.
{"formula": "C20H15N2OP", "space_group": "P-1", "property": "refractive index and optical absorption", "method": {"name": "r²SCAN+rVV10 by independent particles, moved to HSE06's gap, without excitons, local fields, phonons or spin–orbit coupling", "program": "dft", "known_error": "In our tests on three crystals of molecules or rare-gas atoms the refractive index was 6 to 9% too high, partly because their relaxed cells are denser than the measured ones."}, "notes": ["Local fields, which are strong in a molecule or a molecular ion, would lower the index most along its bonds, and can halve the birefringence, though they hardly changed a carbonate's.", "The onsets rest on HSE06's gap, which is too narrow in such crystals, and leave out excitons, which lower a real edge and so take back much of that error, or reverse it. In our two tests, that gap lay 0.3 and 0.4 eV above the measured edge of absorption.", "Coordinates of k are in the reciprocal axes of the conventional cell.", "The remaining notes are on the crystal's structure and ground state.", "In a crystal of molecules, the gap in r²SCAN+rVV10 was typically 35 to 45% narrower than by G₀W₀ in our tests."], "values": {"refractive_index_at_long_wavelengths": 1.8, "electronic_permittivity": 3.24, "refractive_index_at_589_nm": 1.85, "refractive_index_at_589_nm_by_polarisation": {"at 32° from a": 1.74, "at 29° from b": 1.84, "along c": 1.97}, "birefringence_at_long_wavelengths": 0.196, "birefringence_at_589_nm": 0.232, "abbe_number": 20, "onset_of_direct_absorption_at_1_per_μm_eV": 3.85, "onset_above_band_gap_eV": 0.04, "onset_of_direct_absorption_at_10_per_μm_eV": 4.24, "direct_absorption_at_589_nm_per_μm": 0, "efficiency_of_an_ideal_solar_cell_0.5_μm_thick_by_direct_absorption_percent": 0.1}, "structure": {"cell": {"a": 8.242, "b": 10.434, "c": 10.366, "alpha": 111.44, "beta": 103.53, "gamma": 92.09}, "sites": [["C", "2i", 0.0461, 0.2411, 0.1659], ["C", "2i", 0.0745, 0.1803, 0.2646], ["C", "2i", 0.1174, 0.7254, 0.3423], ["C", "2i", 0.1199, 0.1962, 0.0498], ["C", "2i", 0.156, 0.2045, 0.842], ["C", "2i", 0.1872, 0.6111, 0.2662], ["C", "2i", 0.1785, 0.0742, 0.2526], ["C", "2i", 0.2106, 0.4395, 0.7604], ["C", "2i", 0.2212, 0.8402, 0.4539], ["C", "2i", 0.2171, 0.4953, 0.6573], ["C", "2i", 0.224, 0.0877, 0.0365], ["C", "2i", 0.2618, 0.099, 0.8307], ["C", "2i", 0.2518, 0.0282, 0.1407], ["C", "2i", 0.2877, 0.518, 0.9052], ["C", "2i", 0.2995, 0.6282, 0.6992], ["C", "2i", 0.3606, 0.611, 0.3036], ["C", "2i", 0.3698, 0.6513, 0.9466], ["C", "2i", 0.3754, 0.7068, 0.8442], ["C", "2i", 0.3943, 0.8395, 0.4894], ["C", "2i", 0.4642, 0.725, 0.4153], ["H", "2i", 0.035, 0.6788, 0.828], ["H", "2i", 0.0167, 0.2115, 0.3532], ["H", "2i", 0.1068, 0.5228, 0.1783], ["H", "2i", 0.1592, 0.4339, 0.5442], ["H", "2i", 0.1656, 0.9293, 0.5105], ["H", "2i", 0.1987, 0.03, 0.3339], ["H", "2i", 0.2831, 0.4759, 0.9858], ["H", "2i", 0.3043, 0.6709, 0.619], ["H", "2i", 0.3169, 0.0633, 0.7404], ["H", "2i", 0.3306, 0.9457, 0.1282], ["H", "2i", 0.4155, 0.5216, 0.2464], ["H", "2i", 0.4279, 0.7117, 0.0598], ["H", "2i", 0.4344, 0.8122, 0.8771], ["H", "2i", 0.4005, 0.2738, 0.5559], ["H", "2i", 0.4758, 0.9283, 0.5757], ["P", "2i", 0.1049, 0.2648, 0.6951], ["O", "2i", 0.1533, 0.1669, 0.5683], ["N", "2i", 0.0879, 0.2541, 0.9504], ["N", "2i", 0.2963, 0.0418, 0.9259]], "relaxed_in": "r²SCAN+rVV10", "starting_structure": "a measured one from the Crystallography Open Database"}, "ground_state": {"method": "r²SCAN+rVV10", "program": "dft", "energy_above_hull_meV_per_atom": 221, "magnetic_order": "none"}, "notes_on_the_results": {"notes": ["Every transition is moved up by 1.12 eV, which makes the least direct gap 3.83 eV, as in HSE06. That is also its band gap, to within 0.02 eV.", "The transition across r²SCAN+rVV10's least direct gap, at the zone-boundary point k = (0, 0.5, 0), is weak: its Kane energy 2|p|²/m is 0.03 eV, as a mean over polarisations. That is summed over the 2 transitions within about 0.03 eV of the lowest. The first transition at that point whose mean Kane energy is 1 eV or more lies 0.89 eV higher.", "Some polarisation reaches 1 per μm at 3.83 eV, and each has done so by 4.18 eV. But they don't all reach it at once until 4.54 eV.", "Up to 11 eV, the mean ε₂, smoothed by 0.1 eV, has peaks of 4.2 at 4.8 eV, 5.9 at 6.3 eV and 1.2 at 9.3 eV."]}, "run_times": {"this_property": ["HSE06 single point with band energies (78 atoms, 12 k-points, bands at 6 k-points): 48 s on 32 vCPUs (Intel Xeon).", "r²SCAN+rVV10 single point with independent-particle optics (78 atoms, 36 k-points, 307 bands, k·p interpolation between the k-points): 93 s on 16 vCPUs (Intel Xeon).", "r²SCAN+rVV10 single point with independent-particle optics (78 atoms, 36 k-points, 1 k-point for the optics, 110 empty bands): 2.0 min on 16 vCPUs (Intel Xeon).", "Together these used 82 vCPU-minutes."]}}